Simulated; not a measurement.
{"formula": "Cs2PaUO6", "space_group": "Fm-3m", "property": "refractive index and optical absorption", "method": {"name": "r²SCAN by independent particles, moved to HSE06's gap, without excitons, local fields, phonons or spin–orbit coupling", "program": "dft", "known_error": "We have no test on magnets, and in our tests on 54 other crystals with direct gaps over 1.2 eV, it missed the refractive index measured below the gap by 3% on average."}, "notes": ["Spin–orbit coupling, which is left out, splits a partly filled f shell, and may change the gap and this spectrum markedly.", "The onsets share the error of HSE06's gap. We have no test on such magnets, and in our tests on four magnetic dioxides of actinides HSE06 missed the measured gap by 0.3 eV on average.", "The remaining notes are on the crystal's structure and ground state.", "Few compounds of Pa have been made, so a missing competing phase is likelier than usual.", "A partly filled 5f shell has several states in r²SCAN, and a calculation can end in one that is up to 0.1 eV per atom above the lowest, with another gap and another ranking of the magnetic orders.", "The ground state's moments on uranium are the spins alone, without the orbital moments that spin–orbit coupling brings. The real moments on uranium, and their order, may be quite different, or they may vanish.", "r²SCAN puts the filled 5f levels of uranium too high and the empty ones too low, so the real gap may be much wider than r²SCAN's, as it was by 1.5 to 2 eV in our tests of three dioxides.", "With spin–orbit coupling a gap in r²SCAN is usually too narrow, so it needn't be nearer the real one than the gap without.", "r²SCAN can choose the wrong magnetic order, or give one to a crystal that really has none."], "caution": "The crystal's structure or ground state is in some doubt; see the notes after the results.", "values": {"refractive_index_at_long_wavelengths": 2.01, "electronic_permittivity": 4.06, "refractive_index_at_589_nm": 2.05, "abbe_number": 37, "onset_of_direct_absorption_at_1_per_μm_eV": 5.54, "onset_above_band_gap_eV": 1.74, "onset_of_direct_absorption_at_10_per_μm_eV": 5.65, "direct_absorption_at_589_nm_per_μm": 0, "efficiency_of_an_ideal_solar_cell_0.5_μm_thick_by_direct_absorption_percent": 0.0}, "structure": {"cell": {"a": 8.815}, "sites": [["Cs", "8c", 0.25, 0.25, 0.25], ["Pa", "4a", 0, 0, 0], ["U", "4b", 0.5, 0.5, 0.5], ["O", "24e", 0.2512, 0, 0]], "relaxed_in": "r²SCAN", "starting_structure": "a calculated one from the Alexandria database"}, "ground_state": {"method": "r²SCAN", "program": "dft", "energy_above_hull_meV_per_atom": 3, "magnetic_order": "ferromagnetic", "kind_of_order_is_decided_in_this_method": false}, "notes_on_the_results": {"notes": ["Every transition is moved up by 2.15 eV, which makes the least direct gap 3.83 eV, as in HSE06. The band gap in HSE06 is 3.80 eV, and without phonons nothing is absorbed between the two.", "The transition across r²SCAN's least direct gap, at Γ, is forbidden or nearly so: its Kane energy 2|p|²/m is under 0.01 eV. The first transition at that point whose mean Kane energy is 1 eV or more lies 1.72 eV higher.", "Direct absorption that is under 1 per μm, but can still matter in a thick piece, begins at the least direct gap of 3.83 eV.", "Up to 11 eV, the mean ε₂, smoothed by 0.1 eV, has peaks of 4.5 at 6.1 eV, 5.9 at 8.0 eV and 4.5 at 9.1 eV.", "The shift exceeds the gap that it corrects, so the strength of the absorption near the edge is uncertain. Where that absorption is strong, the index is uncertain too, even at long wavelengths. In a magnet one shift for all transitions is crude, and those within an ion's own shell, which colour many such crystals, are missing. With Pa and uranium, spin–orbit coupling could lower the edge by anything from almost nothing to about 1.2 eV, and no value from this spectrum is corrected for that. If p, d or f levels of Pa and uranium form a band edge, spin–orbit coupling mixes them, which can brighten a weak or forbidden transition, though not one that parity forbids. r²SCAN misplaces the f levels of Pa and uranium, so the transitions from or to them are unreliable.", "The remaining notes are on the crystal's structure and ground state.", "The magnetic order is undecided, since the lowest states are too close to rank with confidence.", "The gap depends on the order: in r²SCAN and on the same k-points, another state, with opposed spins and no net moment, has a gap that is 0.11 eV wider."]}, "run_times": {"this_property": ["HSE06 single point, 2 runs (10 atoms, 4×4×4 k-mesh, spin-polarised): 19 to 41 s each on 16 vCPUs.", "PBEsol+U single point, 2 runs (10 atoms, 16 k-points, spin-polarised): 4 s each on 4 vCPUs (AMD EPYC).", "PBEsol+U search for the lowest filling of the orbitals (10 atoms, 16 k-points, spin-polarised, light settings): 22 s on 4 vCPUs (AMD EPYC).", "r²SCAN single point with independent-particle optics, 2 runs (10 atoms, 6×6×6 k-mesh, spin-polarised): 20 s (1 k-point for the optics, 40 empty bands) and 2.5 min (59 empty bands, k·p interpolation between the k-points) on 4 vCPUs (AMD EPYC).", "Together these used 29 vCPU-minutes."]}}